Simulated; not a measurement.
{"formula": "HoCrB4", "space_group": "Pbam", "property": "relaxed structure and formation energy", "method": {"name": "r²SCAN", "program": "our DFT code", "known_error": "On magnetic metals in our tests, it missed measured formation enthalpies by 0.08 eV per atom and volumes by 2% on average. Its competing phases and elements may have used one too. Put on one zero, their energies agreed within 0.13 meV per atom in nine of ten, but about one magnetic run in fifty ended in another state."}, "notes": ["A learned potential took the relaxation's first steps, and DFT finished it. No distortion of lower symmetry was looked for, except any that an order of spins or orbitals brings, so the crystal may be unstable against one.", "The hull is built from a list of measured and predicted phases of these elements, in the same method. Most of those were relaxed by a learned potential and then loosely by DFT, which in a few left the potential's cell as it was.", "A label such as B1 counts that element's sites, in the structure's order.", "Our list of phases has no other structure of this formula, so none was compared.", "Ho is calculated as trivalent, with its 4f electrons held in the core, so their moment and levels are left out. Its PAW file is pslibrary's, regenerated with an added f projector that was set by agreement with VASP.", "Holding 4f in the core leaves false steps in formation energy from one lanthanide to the next. The energy above the hull mostly cancels these steps. r²SCAN puts the magnetic metals Cr, Fe and Co too low in energy beside many of their compounds, so one that has been made can seem unstable, most of all where that element is among its competing phases. In our tests, the formation energies of CoSb, Co₂P, Zr₂Co, HfCo₂, FeGe, FeSi and Cr₃Si lay about 0.1 to 0.2 eV per atom above measured ones, but those of Pt's alloys with Cr or Fe (CrPt₃, FePt, FePt₃ and Fe₃Pt) lay about as far below. A frozen 4f shell overstates the lanthanides' contraction. In our r²SCAN tests against measured cells, insulators' volumes were typically 2% too large with Pr or Nd and 1 to 2% too small with Dy to Tm, against 0.5% too large with Y, La or Lu.", "r²SCAN can give a metal moments that are too large, or that the real one lacks, and can choose the wrong order."], "caution": "Some of these results are doubtful; see the notes after them.", "values": {"formation_energy_eV_per_atom": -0.731, "energy_above_hull_meV_per_atom": 0, "band_gap_eV": 0.0, "states_at_fermi_level_per_eV_per_atom": 0.04, "unenhanced_sommerfeld_coefficient_mJ_per_K2_per_mol_of_atoms": 0.09, "density_g_per_cm3": 7.42, "volume_Å3_per_atom": 9.71, "magnetic_order_without_4f_moments": "antiferromagnetic", "kind_of_order_is_decided_in_this_method": true, "net_moment_without_4f_moments_μB_per_formula_unit": 0.0, "dimensions_of_bonding": 3, "is_polar": false, "nearest_neighbours_Å": {"B–B": 1.72, "Cr–B": 2.27, "Ho–B": 2.61}, "neighbours": {"Ho": "14 B at 2.61 to 2.73 Å, 4 Cr at 3.04 to 3.07 Å and 5 Ho (2 at 3.44, 2 at 3.72 and 1 at 3.76 Å)", "Cr": "10 B (6 at 2.27, 2 at 2.29 and 2 at 2.30 Å), 1 Cr at 2.42 Å and 4 Ho at 3.04 to 3.07 Å", "B1": "3 B (1 at 1.74 and 2 at 1.82 Å), 2 Cr at 2.30 Å and 4 Ho (2 at 2.64 and 2 at 2.73 Å)", "B2": "3 B (1 at 1.72, 1 at 1.73 and 1 at 1.74 Å), 4 Cr at 2.27 Å and 2 Ho at 2.61 Å", "B3": "3 B (1 at 1.73, 1 at 1.78 and 1 at 1.81 Å), 2 Cr at 2.29 Å and 4 Ho (2 at 2.68 and 2 at 2.72 Å)", "B4": "3 B (1 at 1.81 and 2 at 1.82 Å), 2 Cr at 2.27 Å and 4 Ho (2 at 2.68 and 2 at 2.71 Å)"}, "lowest_mixture_of_other_formulas": [{"formula": "HoCr2B6", "space_group": "Immm", "share_of_atoms": 0.625, "formation_energy_eV_per_atom": -0.563, "structure_is_by_analogy": true}, {"formula": "Ho3CrB7", "space_group": "Cmcm", "share_of_atoms": 0.306, "formation_energy_eV_per_atom": -0.686, "structure_is_from": "the Materials Project"}, {"formula": "HoB4", "space_group": "P4/mbm", "share_of_atoms": 0.069, "formation_energy_eV_per_atom": -0.671, "structure_is_from": "the Materials Project"}], "energy_above_that_mixture_meV_per_atom": -123}, "structure": {"cell": {"a": 5.92, "b": 11.447, "c": 3.439}, "sites": [["Ho", "4g", 0.1243, 0.1513, 0], ["Cr", "4g", 0.1265, 0.4172, 0], ["B", "4h", 0.0249, 0.6914, 0.5], ["B", "4h", 0.1134, 0.5467, 0.5], ["B", "4h", 0.1371, 0.9678, 0.5], ["B", "4h", 0.2171, 0.8153, 0.5]], "relaxed_in": "r²SCAN", "before_relaxation": {"source": "a calculated one from the Materials Project", "space_group": "Pbam", "cell": {"a": 5.914, "b": 11.43, "c": 3.434}, "sites": [["Ho", "4g", 0.1264, 0.1508, 0], ["Cr", "4g", 0.1232, 0.4205, 0], ["B", "4h", 0.023, 0.6916, 0.5], ["B", "4h", 0.113, 0.5467, 0.5], ["B", "4h", 0.1364, 0.9674, 0.5], ["B", "4h", 0.2173, 0.8159, 0.5]]}}, "notes_on_the_results": {"notes": ["The states at the Fermi level are averaged over about 0.1 eV. Its bands overlap so little that this average may be what gives it most of them, so they and the Sommerfeld coefficient are only rough.", "The formation energy is relative to hcp Ho (taken without spin, though weak 5d moments would lower it by about 20 meV per atom), antiferromagnetic bcc Cr and α-rhombohedral B.", "The relaxed crystal is itself among the listed phases, one from the Materials Project, and the Materials Project or the COD lists a sample in its space group.", "It has no gap, as the valence and conduction bands overlap, by at least 0.14 eV."]}, "run_times": {"relaxation_and_ground_state": ["The learned potential PET-OMat, first guess at the structure, which DFT may not use (24 atoms): 6 s on 4 vCPUs (AMD EPYC).", "Our DFT code, r²SCAN single point, 2 runs (24 atoms, 48 k-points, spin-polarised): 17 to 22 s each on 4 vCPUs (AMD EPYC).", "Our DFT code, r²SCAN single point, 29 runs: from 9 s (24 atoms, 210 k-points, light settings) to 58 s (48 atoms, 108 k-points, spin-polarised, light settings) on 16 vCPUs (AMD EPYC), summing to 13 min.", "Our DFT code, r²SCAN relaxation, 8 runs (spin-polarised): from 25 s (24 atoms, 180 k-points, 6 steps) to 46 s (48 atoms, 72 k-points, 7 steps) on 16 vCPUs (AMD EPYC), summing to 4.5 min.", "Our DFT code, r²SCAN single point (48 atoms, 108 k-points, spin-polarised, light settings): 46 s on 16 vCPUs (AMD EPYC).", "Our DFT code, r²SCAN single point with band energies, 2 runs (24 atoms, 360 k-points, spin-polarised): 48 s (bands at 27 k-points) and 63 s (bands at 176 k-points) on 16 vCPUs (AMD EPYC).", "Together these used 5.5 vCPU-hours."]}}